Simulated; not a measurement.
{"formula": "CaMoO3", "space_group": "C2/c", "property": "band gap", "method": {"name": "HSE06, without phonons or spin–orbit coupling", "program": "dft", "known_error": "In our one test on a magnet of a 4d or 5d metal HSE06's gap was about 2 eV wider than the measured one, and in 44 magnetic insulators of 3d metals it missed by 0.7 eV on average."}, "notes": ["Those differ slightly, which adds to the error of any difference between the runs, and can by itself fail a check.", "Whether the gap is direct is judged in the zone of the magnetic cell, which is twice as large as the crystal's primitive cell and folds its bands.", "An atomic sphere holds only a third to three quarters of a 4d or 5d ion's spin.", "The remaining notes are on the crystal's structure and ground state.", "The gap in r²SCAN+U may be too narrow, but a U on Mo or W can also open a gap in a crystal that is really a metal.", "r²SCAN+U can choose the wrong magnetic order, or give one to a crystal that really has none."], "caution": "Some of these results are doubtful; see the notes after them.", "values": {"band_gap_eV": 1.33, "gap_type": "direct", "least_direct_gap_eV": 1.33, "sizes_of_the_largest_moments_within_atomic_spheres_μB": {"Mo": 1.48}}, "structure": {"cell": {"a": 9.697, "b": 5.569, "c": 9.579, "beta": 109.68}, "sites": [["Ca", "8f", 0.1344, 0.2243, 0.6333], ["Mo", "4c", 0.25, 0.25, 0], ["Mo", "4e", 0, 0.2577, 0.25], ["O", "8f", 0.076, 0.2369, 0.0687], ["O", "8f", 0.1538, 0.4792, 0.8507], ["O", "8f", 0.1641, 0.0117, 0.3524]], "relaxed_in": "r²SCAN+U (U = 2.7 eV on Mo)", "starting_structure": "a calculated one from the Alexandria database"}, "ground_state": {"method": "r²SCAN+U", "program": "dft", "energy_above_hull_meV_per_atom": 31, "band_gap_eV": 1.11, "magnetic_order": "antiferromagnetic"}, "notes_on_the_results": {"notes": ["HSE06 can hold up moments and open a false gap in a compound of a 4d or 5d metal that is really a metal, as many ruthenates and molybdates are.", "The remaining notes are on the crystal's structure and ground state.", "Started from a learned potential's guess instead, DFT relaxes the crystal into another form, with space group C2/c and 12.14 Å³ per atom, which is 4 meV per atom lower.", "The crystal lies 31 meV per atom above another structure of this formula, one from the Materials Project in space group P2_1/c.", "In its magnetic order, a distortion shifts atoms by up to 0.02 Å, which is averaged out in the structure that is given."]}, "run_times": {"this_property": ["HSE06 single point with band energies (40 atoms, 18 k-points, bands at 9 k-points, spin-polarised): 99 s on 32 vCPUs (AMD EPYC).", "PBEsol+U single point, 2 runs (40 atoms, 8 k-points, spin-polarised): 17 to 25 s each on 4 vCPUs (AMD EPYC).", "PBEsol+U search for the lowest filling of the orbitals (40 atoms, 8 k-points, spin-polarised, light settings): 3.7 min on 4 vCPUs (AMD EPYC).", "HSE06 single point with band energies (40 atoms, 18 k-points, bands at 9 k-points, spin-polarised): 15 min on 32 vCPUs (AMD EPYC).", "Together these used 9.3 vCPU-hours."]}}